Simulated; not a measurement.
{"formula": "Cs2CdZn2O4", "space_group": "C2/m", "property": "band gap", "method": {"name": "HSE06, without phonons or spin–orbit coupling, but for the values that name the coupling", "program": "dft", "known_error": "In our tests on 31 oxides and halides of Zn, Cd, Ga, In, Ge, Sn or Sb, HSE06's gap was nearly always narrower than the measured one, by 0.55 eV on average."}, "notes": ["Coordinates of k are in the reciprocal axes of the conventional cell."], "structure": {"cell": {"a": 14.138, "b": 3.475, "c": 6.662, "beta": 106.36}, "sites": [["Cs", "4i", 0.1293, 0, 0.5308], ["Cd", "2a", 0, 0, 0], ["Zn", "4i", 0.3271, 0, 1.0034], ["O", "4i", 0.2121, 0, 0.1441], ["O", "4i", 0.461, 0, 0.1875]], "relaxed_in": "r²SCAN", "starting_structure": "a calculated one from the Alexandria database"}, "values": {"band_gap_eV": 2.8, "gap_type": "indirect", "valence_top_at": "zone-boundary point k = (1, 0, −0.5)", "conduction_bottom_at": "Γ", "least_direct_gap_eV": 2.87, "least_direct_gap_at": "Γ", "band_gap_with_spin_orbit_eV": 2.8}, "ground_state": {"method": "r²SCAN", "program": "dft", "energy_above_hull_meV_per_atom": 19, "band_gap_eV": 1.93, "magnetic_order": "none"}, "notes_on_the_results": {"notes": ["Spin–orbit coupling doesn't change the gap in r²SCAN on this structure, and so is taken not to change HSE06's."]}, "run_times": {"this_property": ["HSE06 single point with band energies (9 atoms, 80 k-points, bands at 3 k-points): 11 s on 16 vCPUs (Intel Xeon).", "r²SCAN+SOC single point with band energies (9 atoms, 64 k-points, with a search for the band edges over many further k-points): 15 s on 16 vCPUs (Intel Xeon).", "Together these used 6.9 vCPU-minutes.", "Of these, the runs added for a study of the band edges with spin–orbit coupling (methods run: r²SCAN+SOC) used 4.0 vCPU-minutes.", "A calculation may also rest on runs that weren't added for it."]}}